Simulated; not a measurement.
{"formula": "MnAl2", "space_group": "C2/c", "property": "phonon-limited electrical resistivity", "method": {"name": "An attempt at harmonic phonons and their coupling to each spin's electrons by linear response in PBEsol, without spin–orbit coupling", "program": "dft", "known_error": "It leaves out magnons and disorder of the spins, and in our tests it gave 0.24 to 0.79 times the measured resistivities of seven magnets that are ordered at 300 K, and Fe's current a polarisation of 21%, against 77% measured in a film (arXiv:2412.20531)."}, "notes": ["It's in PBEsol since we don't run r²SCAN's linear response on magnets.", "The remaining notes are on the crystal's structure and ground state.", "r²SCAN can give a metal moments that are too large, or that the real one lacks, and can choose the wrong order."], "caution": "Some of these results are doubtful; see the notes after them.", "values": {"resistivity_300K_microohm_cm": null}, "structure": {"cell": {"a": 4.767, "b": 8.077, "c": 4.787, "beta": 113.13}, "sites": [["Mn", "4e", 0, 0.0962, 0.25], ["Al", "4e", 0, 0.4272, 0.25], ["Al", "4e", 0, 0.7656, 0.25]], "relaxed_in": "r²SCAN", "starting_structure": "a calculated one from the Alexandria database"}, "ground_state": {"method": "r²SCAN", "program": "dft", "energy_above_hull_meV_per_atom": 32, "magnetic_order": "antiferromagnetic"}, "notes_on_the_results": {"notes": ["No value is given. PBEsol loses or turns 47% of its moments, so the response would be of another state than the ground state's. Either state may be the real one.", "In PBEsol it has an imaginary harmonic phonon, of 2.7i meV at q = (0, 0, 0.5) in the reciprocal axes of the cell that is given, as folded into the magnetic cell's zone, but the energy's curvature along that mode is only −0.066 eV/Å². That is small enough to be an error of the meshes or the functional. Over the two modes of that frequency, Al has 66% of the atoms' mean square displacement and Mn 34%. That displacement is 71% along b and 29% in the plane of a and c. Of the mean square motion between Al and its nearest neighbours (Mn and Al), 4% is along the bonds and the rest across them. The run stops at the first phonon past about 2.5i meV, so any that it hadn't reached may be more strongly imaginary. There were 3 runs, in which the phonons' mesh, the k-points and the Fermi surface's mesh stood for supercells of the following widths. At 11, 34 and 90 Å, some phonons came out imaginary between the calculated wavevectors. At 12, 37 and 99 Å, a calculated phonon was imaginary, at 2.7i meV. At 12, 50 and 99 Å, the same happened.", "The run wasn't on the structure given, but on the one to which it relaxes again in PBEsol.", "The remaining notes are on the crystal's structure and ground state.", "The crystal's relaxation began in space group Fddd with 6 atoms in the primitive cell, and didn't keep that symmetry."]}, "run_times": {"this_property": ["PBEsol single point (12 atoms, 48 k-points, spin-polarised): 7 s on 4 vCPUs (Intel Xeon).", "PBEsol single point (12 atoms, 576 k-points, spin-polarised): 12 s on 16 vCPUs (Intel Xeon).", "PBEsol relaxation (12 atoms, 256 k-points, spin-polarised, 9 steps): 19 s on 16 vCPUs (Intel Xeon).", "PBEsol DFPT electron–phonon coupling with its ground state and Boltzmann resistivity, stopped early after an imaginary phonon, 3 runs (12 atoms, spin-polarised): from 21 min (324 k-points, 12-point q-mesh) to 62 min (270 k-points, 10-point q-mesh) on 60 vCPUs (Intel Xeon), summing to 2.0 h.", "Together these used 123 vCPU-hours."]}}